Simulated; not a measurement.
{"formula": "SrNiPdAs2", "space_group": "I-4m2", "property": "optical response and colour of a metal", "method": {"name": "r²SCAN", "program": "dft", "known_error": "In our tests on 21 metals, its reflectance near 633 nm missed the measured one by 4 percentage points in the median, but by 19 to 28 in copper, TiN and AuAl₂, and in an earlier test by 38 in VN."}, "notes": ["The spectrum is that of independent particles, without local fields or spin–orbit coupling. The free electrons' damping isn't calculated, but taken as 0.1 eV. The transitions between bands are smeared by 0.1 eV, and their lifetimes, which would smooth peaks and dips, are left out.", "A reflectance is a flat surface's at normal incidence, and the colour is that of its mirror reflection in daylight. They and ε are means over polarisations. The film is free-standing and has that mean ε, and the sunlight is AM1.5G. The sphere is far smaller than the wavelength, and a value for a range is a mean over photon energy.", "The lowest plasmon is taken as the first energy at which ε₁ rises through zero with an ε₂ under 2, or under 5 if that zero is sharp. The strongest peak of energy loss can lie far higher. Over 8 eV ε₁ often grazes zero, so the plasmon can be many eV wide, and another zero could have counted. Its energy hasn't been tested against measurement."], "structure": {"cell": {"a": 4.284, "c": 10.262}, "sites": [["Sr", "2a", 0, 0, 0], ["Ni", "2c", 0, 0.5, 0.25], ["Pd", "2d", 0, 0.5, 0.75], ["As", "4e", 0, 0, 0.3694]], "relaxed_in": "r²SCAN", "starting_structure": "a calculated one from the Alexandria database"}, "values": {"unscreened_plasma_energy_of_free_electrons_eV": 4.68, "least_unscreened_plasma_energy_over_polarisations_eV": 4.18, "polarisation_of_plasmon_and_onset": "along c", "lowest_plasmon_eV": 12.94, "interband_onset_eV": null, "reflectance_percent": {"450 nm": 38, "550 nm": 49, "633 nm": 49, "650 nm": 49}, "permittivity_at_633_nm": {"ε1": -1.1, "ε2": 12}, "interband_ε2": {"0.5 eV": 26, "0.75 eV": 16, "1 eV": 10, "1.25 eV": 19, "1.5 eV": 15, "2 eV": 12, "3 eV": 7.8, "5 eV": 7.1}, "plasmonic_quality_−ε1/ε2_at_633_nm": 0.09, "colour_CIELAB": {"L*": 75, "a*": -3, "b*": 10, "C*": 11}, "sunlight_absorbed_by_an_opaque_piece_percent": 47, "daylight_through_a_10_nm_film_percent": 39, "width_of_hyperbolic_range_eV": 0.0, "absorption_of_a_small_sphere_in_water_um2_per_um3": {"400 to 700 nm": 25, "700 to 1350 nm": 8.0}, "mean_interband_ε2_from_800_to_2500_nm": 16}, "ground_state": {"method": "r²SCAN", "program": "dft", "energy_above_hull_meV_per_atom": 54, "magnetic_order": "none"}, "notes_on_the_results": {"notes": ["The free electrons' plasma energy is 4.68 eV (4.2 across c and 5.6 along c). The plasmon is given for light polarised along c, where the crystal conducts best. That polarisation's ε₁ first rises through zero at 2.86 eV, but with an ε₂ of 5.1 that is too damped to count as a plasmon. The lowest zero that is sharp, or has little loss, is the plasmon at 12.94 eV.", "Up to 8 eV, the mean ε₂ of the transitions between bands has local peaks of 20 at 1.3 eV, 8.0 at 3.8 eV and 7.5 at 5.2 eV. For light polarised along c, the ε₂ of the transitions between bands is already over 1 at 0.3 eV, the lowest energy that is looked at, so no onset is given. A clear window, in which it stays under 1 just above the plasmon, is looked for only where the plasmon lies under 5 eV.", "At 633 nm, by axis, ε is 1.9 + 12i across c and −7.2 + 13i along c. Depending on the polarisation, it reflects 43% across c and 60% along c, a contrast of 18 points by the unrounded values.", "Between 0.5 and 5 eV, a small sphere of it in water absorbs with its most prominent peak at 3.24 eV, where its cross-section for each volume is 35 μm² per μm³ and ε is 1.3 + 5.2i for the polarisation that absorbs most. The sphere's plasmon needs ε₁ near −3.5 and a small ε₂.", "From 1.10 eV to 2.86 eV, ε₁ is negative for one polarisation and positive for another, and that is the widest of several such stretches. But to count as hyperbolic it has to be larger in size than ε₂ in both, and no such range is 0.05 eV wide. Within that stretch it comes nearest at 1.26 eV, where ε is 4.5 + 14i across c and −11 + 33i along c."]}, "run_times": {"this_property": ["r²SCAN single point with independent-particle optics (5 atoms, 600 k-points, 82 bands, k·p interpolation between the k-points): 99 s on 4 vCPUs (Intel Xeon)."]}}